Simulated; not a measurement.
{"series": "A metal's adatom takes a ligand from the terrace and desorbs (the metal and its face: Ru on Ru(0001); the element that it takes: F; the atoms of that element that it already has: 2; the atoms of that element on the cell's terrace: 1)", "what_changes": "its other ligands, which are O atoms", "about": "These values are gathered from the members' own records, and the series may have further members that aren't given here. A pair of members is compared in the methods that have both. The methods disagree on it if two put it in opposite orders, each by more than any stated margin, and it's otherwise too close to tell if one is within that margin. Signs are counted likewise. A percentage is null where the mean size is within the margin. Agreement between methods doesn't show that they're right.", "quantities": [{"quantity": "the barrier to the ligand's uptake, from the lowest earlier minimum, in eV"}, {"quantity": "the reaction energy of the ligand's uptake, to the lowest adsorbed product found, in eV", "methods_and_checks": ["Plane-wave PAW DFT on slabs in the DFT code, with no zero-point terms. A learned potential proposed the structures, r²SCAN+rVV10 converged them, and any other method is a single point on those. This sort of step hasn't been checked against measurements. In a related check of 14 measured bonds of H, O, Cl and I atoms to metals, r²SCAN+rVV10 overbound by a mean 12% (28% in the four with a halogen), where RPBE erred by 5%. RPBE has no dispersion term, so can put a state that dispersion binds, as it does a large adsorbed molecule, far too high. The methods' agreement is therefore also counted without it."], "agreement": {"margin": 0.03, "all methods but RPBE": {"on_each_pair's_order": {"agree": 1, "disagree": 0}}, "all methods": {"on_each_pair's_order": {"agree": 1, "disagree": 0}}, "rev-vdW-DF2 against r²SCAN+rVV10": {"on_each_pair's_order": {"agree": 1, "disagree": 0}, "mean_difference": -0.045, "mean_absolute_difference_as_percent_of_the_mean_size": 150.0}, "RPBE against r²SCAN+rVV10": {"on_each_pair's_order": {"agree": 1, "disagree": 0}, "mean_difference": -0.135, "mean_absolute_difference_as_percent_of_the_mean_size": 150.0}}}, {"quantity": "the desorption energy of the lowest adsorbed product found, in eV", "methods_and_checks": ["Plane-wave PAW DFT on slabs in the DFT code, with no zero-point terms. A learned potential proposed the structures, r²SCAN+rVV10 converged them, and any other method is a single point on those. This sort of step hasn't been checked against measurements. In a related check of 14 measured bonds of H, O, Cl and I atoms to metals, r²SCAN+rVV10 overbound by a mean 12% (28% in the four with a halogen), where RPBE erred by 5%. RPBE has no dispersion term, so can put a state that dispersion binds, as it does a large adsorbed molecule, far too high. The methods' agreement is therefore also counted without it."], "agreement": {"margin": 0.03, "all methods but RPBE": {"on_each_pair's_order": {"agree": 0, "disagree": 0, "too_close_to_tell": 1}}, "all methods": {"on_each_pair's_order": {"agree": 0, "disagree": 1}}, "rev-vdW-DF2 against r²SCAN+rVV10": {"on_each_pair's_order": {"agree": 0, "disagree": 0, "too_close_to_tell": 1}, "mean_difference": -0.29, "mean_absolute_difference_as_percent_of_the_mean_size": 6.1}, "RPBE against r²SCAN+rVV10": {"on_each_pair's_order": {"agree": 0, "disagree": 1}, "mean_difference": -1.71, "mean_absolute_difference_as_percent_of_the_mean_size": 35.7}}}, {"quantity": "the reaction energy, to the product in the gas, in eV", "methods_and_checks": ["Plane-wave PAW DFT on slabs in the DFT code, with no zero-point terms. A learned potential proposed the structures, r²SCAN+rVV10 converged them, and any other method is a single point on those. This sort of step hasn't been checked against measurements. In a related check of 14 measured bonds of H, O, Cl and I atoms to metals, r²SCAN+rVV10 overbound by a mean 12% (28% in the four with a halogen), where RPBE erred by 5%. RPBE has no dispersion term, so can put a state that dispersion binds, as it does a large adsorbed molecule, far too high. The methods' agreement is therefore also counted without it."], "agreement": {"margin": 0.03, "all methods but RPBE": {"on_each_pair's_order": {"agree": 1, "disagree": 0}}, "all methods": {"on_each_pair's_order": {"agree": 1, "disagree": 0}}, "rev-vdW-DF2 against r²SCAN+rVV10": {"on_each_pair's_order": {"agree": 1, "disagree": 0}, "mean_difference": -0.33, "mean_absolute_difference_as_percent_of_the_mean_size": 6.8}, "RPBE against r²SCAN+rVV10": {"on_each_pair's_order": {"agree": 1, "disagree": 0}, "mean_difference": -1.85, "mean_absolute_difference_as_percent_of_the_mean_size": 37.9}}}]}